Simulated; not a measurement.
{"material": "Na(110) on B-ended Mo₂B(001) (CuAl₂ structure)", "family": "metal films on borides", "design": {"metal": "Na(110)", "substrate": "Mo2B(001):B"}, "interface": "Na(110) on B-ended Mo₂B(001) (CuAl₂ structure)", "metal_structure": "bcc", "model": "A clean film on a clean face, at 0 K. It is strained to a common cell with at least six of its atoms to a layer, and never to a smaller one or a multiple of that, even where the two lattices match, so it usually meets the face at many different sites. The work of adhesion is the work to part them, or twice the metal's surface energy if that is less. The contact angle follows from it by the Young–Dupré equation.", "method": "r²SCAN+rVV10 with PAW at 450 eV, in the DFT code. The learned potential PET-MAD searched for the face's reconstruction and the film's placing, and DFT relaxed the lowest that it found, with the ceramic's lower half held and the film's outer layers rigid. There is no dipole correction. Each material's crystal and surface energy, and an insulator's band edges, were calculated once beforehand, and aren't among this design's timed runs.", "check_against_measurements": {"summary": "The work of adhesion was compared with published wetting, mostly read at second hand (Samsonov 1973, Passerone 2006 and 2007, and others). Nearly all is of liquid drops, whose works were divided by 0.78, the median ratio of the liquids' measured tensions to the calculated surface energies. On 18 pairs, changes were 1.21 J/m² off, against 1.36 for predicting none. All 18 were calculated to wet fully, though 13 were measured at over 90°, perhaps on oxidised faces. Each value is then twice the metal's surface energy, whatever the substrate. With one disputed pair, Cu on TiB₂, the method is no better than predicting no change. The height is unchecked. Those pairs are all on TiB₂, ZrB₂ and HfB₂, so the other borides are unchecked, as are films of Sb, Bi and compounds.", "properties": {"work of adhesion": {"bar": "missed, with an error in a change of 1.21 J/m² where at most 0.45 was allowed, and 55% of signs right where 80% were needed", "least_change_taken_as_resolved": "1.3 J/m²"}}}, "known_limit": "The work to part is the strained film's, while the metal's surface energy is the unstrained one. The contact angle, the cap on the work of adhesion and any interface energy therefore mix the two, and may be biased where the strain changes the film's area by over 5%, as it does in this cell. The size of that bias wasn't calculated.", "warnings": ["This face's ending names its highest atoms, or an ionic crystal's highest cation, which needn't make up its whole outer plane.", "To fit the cell, the film is strained by over 7% in one direction, far more than a thick film would hold. The work to part is that strained film's, while the metal's surface energy, which sets the contact angle and caps the work of adhesion, is the unstrained one."], "work_of_adhesion_J_per_m2": 0.53, "work_to_part_J_per_m2": 1.48, "work_to_part_before_sides_relax_J_per_m2": 1.55, "work_to_part_by_PET_MAD_J_per_m2": 1.31, "given_back_as_sides_relax_J_per_m2": {"film": 0.02, "ceramic": 0.04}, "contact_angle_degrees": 0, "metal_surface_energy_J_per_m2": 0.26, "ceramic_surface_energy_mean_of_both_faces_J_per_m2": 3.36, "first_layer_above_highest_ceramic_atom_angstrom": 2.1, "first_layer_to_nearest_ceramic_atom": {"Na–Mo": {"least_angstrom": 2.98, "mean_angstrom": 3.09, "film_atoms": 8, "film_atoms_near_the_least": 8, "near_means_within_angstrom": 0.35}, "Na–B": {"least_angstrom": 2.7, "mean_angstrom": 2.77, "film_atoms": 8, "film_atoms_near_the_least": 8, "near_means_within_angstrom": 0.35}}, "in_the_top_angstrom_of_a_cell_of_the_bare_face": "2 B and 4 Mo", "area_angstrom2": 91.7, "film_principal_strains": [-0.0146, -0.071], "angle_as_laid_between_film_shortest_in_plane_bond_and_face_shortest_repeat_degrees": 36.9, "k_mesh": [5, 2, 1], "crystals": ["Mo₂B is indexed in I4/mcm, with a = 5.530 Å, c = 4.740 Å, as DFT relaxed it. It started from the Crystallography Open Database's entry 1511240, which PET-MAD relaxed first."], "structure_relaxed_by_PET_MAD": {"cell_angstrom": [[5.53, 0.0, 0.0], [0.0, 16.59, 0.0], [0.0, 0.0, 30.146]], "elements": ["Mo", "Mo", "Mo", "Mo", "Mo", "Mo", "Mo", "Mo", "Mo", "Mo", "Mo", "Mo", "B", "B", "B", "B", "B", "B", "Mo", "Mo", "Mo", "Mo", "Mo", "Mo", "Mo", "Mo", "Mo", "Mo", "Mo", "Mo", "B", "B", "B", "B", "B", "B", "Mo", "Mo", "Mo", "Mo", "Mo", "Mo", "Mo", "Mo", "Mo", "Mo", "Mo", "Mo", "B", "B", "B", "B", "B", "B", "Mo", "Mo", "Mo", "Mo", "Mo", "Mo", "Mo", "Mo", "Mo", "Mo", "Mo", "Mo", "B", "B", "B", "B", "B", "B", "Na", "Na", "Na", "Na", "Na", "Na", "Na", "Na", "Na", "Na", "Na", "Na", "Na", "Na", "Na", "Na", "Na", "Na", "Na", "Na", "Na", "Na", "Na", "Na", "Na", "Na", "Na", "Na", "Na", "Na", "Na", "Na"], "positions_angstrom": [[3.636, 0.998, 5.507], [3.636, 6.528, 5.507], [3.636, 12.058, 5.507], [0.992, 1.898, 5.504], [0.992, 7.428, 5.504], [0.992, 12.958, 5.504], [1.894, 4.54, 5.502], [1.894, 10.07, 5.502], [1.894, 15.6, 5.502], [4.539, 3.633, 5.5], [4.539, 9.163, 5.5], [4.539, 14.693, 5.5], [2.765, 2.768, 6.698], [2.765, 8.298, 6.698], [2.765, 13.829, 6.698], [5.53, 16.589, 6.406], [5.53, 5.529, 6.406], [5.53, 11.059, 6.406], [0.936, 3.733, 7.783], [0.936, 9.263, 7.783], [0.936, 14.793, 7.783], [3.732, 4.594, 7.783], [3.732, 10.124, 7.783], [3.732, 15.654, 7.783], [4.595, 1.799, 7.784], [4.595, 7.329, 7.784], [4.595, 12.859, 7.784], [1.799, 0.935, 7.784], [1.799, 6.465, 7.784], [1.799, 11.995, 7.784], [2.765, 2.765, 8.983], [2.765, 8.295, 8.983], [2.765, 13.825, 8.983], [0.0, 0.0, 8.982], [0.0, 5.53, 8.982], [0.0, 11.06, 8.982], [3.718, 0.95, 10.211], [3.706, 6.485, 10.2], [3.702, 12.005, 10.198], [0.958, 1.82, 10.213], [0.942, 7.357, 10.2], [0.946, 12.877, 10.201], [1.82, 4.575, 10.203], [1.809, 10.109, 10.214], [1.824, 15.647, 10.201], [4.585, 3.704, 10.198], [4.57, 9.241, 10.212], [4.581, 14.776, 10.201], [0.003, 0.009, 11.407], [-0.001, 5.529, 11.387], [-0.008, 11.049, 11.406], [2.77, 2.753, 11.413], [2.759, 8.304, 11.414], [2.765, 13.825, 11.394], [0.958, 3.719, 12.556], [0.922, 9.231, 12.561], [0.939, 14.765, 12.506], [3.708, 4.587, 12.506], [3.689, 10.123, 12.562], [3.725, 15.634, 12.559], [4.602, 1.826, 12.56], [4.566, 7.338, 12.558], [4.583, 12.882, 12.508], [1.838, 0.934, 12.559], [1.821, 6.468, 12.505], [1.802, 12.013, 12.553], [2.788, 2.768, 13.302], [2.738, 8.287, 13.302], [2.762, 13.823, 13.286], [0.022, -0.005, 13.302], [-0.003, 5.528, 13.284], [-0.028, 11.065, 13.3], [4.179, 12.733, 15.439], [6.842, 14.931, 15.43], [3.952, 17.035, 15.427], [6.718, 18.933, 15.426], [4.079, 21.041, 15.431], [6.945, 23.246, 15.436], [4.311, 25.337, 15.437], [7.077, 10.646, 15.435], [3.93, 10.734, 18.645], [6.69, 12.804, 18.598], [3.918, 14.882, 18.594], [6.678, 16.952, 18.637], [3.912, 19.03, 18.638], [6.683, 21.101, 18.594], [3.926, 23.181, 18.595], [6.696, 25.252, 18.642], [3.823, 12.81, 21.669], [6.588, 14.884, 21.669], [3.823, 16.957, 21.669], [6.588, 19.031, 21.669], [3.823, 21.105, 21.669], [6.588, 23.179, 21.669], [3.823, 25.253, 21.669], [6.588, 10.736, 21.669], [3.823, 10.736, 24.646], [6.588, 12.81, 24.646], [3.823, 14.884, 24.646], [6.588, 16.957, 24.646], [3.823, 19.031, 24.646], [6.588, 21.105, 24.646], [3.823, 23.179, 24.646], [6.588, 25.253, 24.646]]}, "structure_relaxed_by_DFT": {"cell_angstrom": [[5.53, 0.0, 0.0], [0.0, 16.59, 0.0], [0.0, 0.0, 30.146]], "elements": ["Mo", "Mo", "Mo", "Mo", "Mo", "Mo", "Mo", "Mo", "Mo", "Mo", "Mo", "Mo", "B", "B", "B", "B", "B", "B", "Mo", "Mo", "Mo", "Mo", "Mo", "Mo", "Mo", "Mo", "Mo", "Mo", "Mo", "Mo", "B", "B", "B", "B", "B", "B", "Mo", "Mo", "Mo", "Mo", "Mo", "Mo", "Mo", "Mo", "Mo", "Mo", "Mo", "Mo", "B", "B", "B", "B", "B", "B", "Mo", "Mo", "Mo", "Mo", "Mo", "Mo", "Mo", "Mo", "Mo", "Mo", "Mo", "Mo", "B", "B", "B", "B", "B", "B", "Na", "Na", "Na", "Na", "Na", "Na", "Na", "Na", "Na", "Na", "Na", "Na", "Na", "Na", "Na", "Na", "Na", "Na", "Na", "Na", "Na", "Na", "Na", "Na", "Na", "Na", "Na", "Na", "Na", "Na", "Na", "Na"], "positions_angstrom": [[3.636, 0.998, 5.507], [3.636, 6.528, 5.507], [3.636, 12.058, 5.507], [0.992, 1.898, 5.504], [0.992, 7.428, 5.504], [0.992, 12.958, 5.504], [1.894, 4.54, 5.502], [1.894, 10.07, 5.502], [1.894, 15.6, 5.502], [4.539, 3.633, 5.5], [4.539, 9.163, 5.5], [4.539, 14.693, 5.5], [2.765, 2.768, 6.698], [2.765, 8.298, 6.698], [2.765, 13.829, 6.698], [5.53, 16.589, 6.406], [5.53, 5.529, 6.406], [5.53, 11.059, 6.406], [0.936, 3.733, 7.783], [0.936, 9.263, 7.783], [0.936, 14.793, 7.783], [3.732, 4.594, 7.783], [3.732, 10.124, 7.783], [3.732, 15.654, 7.783], [4.595, 1.799, 7.784], [4.595, 7.329, 7.784], [4.595, 12.859, 7.784], [1.799, 0.935, 7.784], [1.799, 6.465, 7.784], [1.799, 11.995, 7.784], [2.765, 2.765, 8.983], [2.765, 8.295, 8.983], [2.765, 13.825, 8.983], [0.0, 0.0, 8.982], [0.0, 5.53, 8.982], [0.0, 11.06, 8.982], [3.721, 0.95, 10.175], [3.712, 6.486, 10.166], [3.708, 12.003, 10.165], [0.959, 1.817, 10.175], [0.944, 7.355, 10.165], [0.949, 12.872, 10.165], [1.819, 4.575, 10.165], [1.809, 10.11, 10.175], [1.823, 15.648, 10.164], [4.586, 3.706, 10.164], [4.572, 9.244, 10.175], [4.582, 14.779, 10.165], [0.008, 0.012, 11.348], [0.001, 5.532, 11.326], [-0.007, 11.051, 11.348], [2.773, 2.754, 11.36], [2.758, 8.307, 11.361], [2.766, 13.826, 11.338], [0.964, 3.72, 12.52], [0.915, 9.226, 12.527], [0.941, 14.762, 12.471], [3.705, 4.593, 12.47], [3.678, 10.13, 12.528], [3.726, 15.636, 12.521], [4.616, 1.838, 12.526], [4.568, 7.344, 12.522], [4.59, 12.893, 12.472], [1.852, 0.933, 12.528], [1.828, 6.468, 12.472], [1.805, 12.017, 12.521], [2.791, 2.768, 13.301], [2.739, 8.294, 13.298], [2.764, 13.828, 13.277], [0.024, -0.0, 13.294], [0.0, 5.531, 13.27], [-0.026, 11.065, 13.29], [4.183, 12.71, 15.424], [6.813, 14.952, 15.423], [3.847, 17.066, 15.368], [6.61, 18.916, 15.373], [4.042, 21.028, 15.425], [6.943, 23.264, 15.422], [4.381, 25.355, 15.389], [7.148, 10.61, 15.385], [3.95, 10.726, 18.583], [6.71, 12.793, 18.526], [3.925, 14.886, 18.517], [6.68, 16.958, 18.568], [3.915, 19.024, 18.568], [6.69, 21.097, 18.52], [3.944, 23.189, 18.528], [6.714, 25.256, 18.583], [3.829, 12.809, 21.63], [6.594, 14.883, 21.63], [3.829, 16.957, 21.63], [6.594, 19.031, 21.63], [3.829, 21.105, 21.63], [6.594, 23.178, 21.63], [3.829, 25.252, 21.63], [6.594, 10.736, 21.63], [3.829, 10.736, 24.606], [6.594, 12.809, 24.606], [3.829, 14.883, 24.606], [6.594, 16.957, 24.606], [3.829, 19.031, 24.606], [6.594, 21.105, 24.606], [3.829, 23.178, 24.606], [6.594, 25.252, 24.606]]}, "work_of_adhesion_is_capped": "The calculated work to part is larger than the metal's own work of cohesion, so the work of adhesion is the latter. The work to part is the interface's, and a margin of under about 0.1 J/m² doesn't settle which would break first.", "run_times": ["search of a film's placings with PET-MAD (104 atoms): 59 s on 16 vCPUs (AMD EPYC).", "r²SCAN+rVV10 relaxation of a slab, 5 runs (32 to 104 atoms): 26 to 138 s each on 16 vCPUs (Intel Xeon)."]}